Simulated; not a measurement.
{"formula": "Ta6NbFe5", "space_group": "Immm", "property": "magnetocrystalline anisotropy and orbital moments", "method": {"name": "r²SCAN with spin–orbit coupling, in the projected form, by second variation, summed by tetrahedra", "program": "dft", "known_error": "On 20 ferromagnetic metals in our tests, given their measured structures and orders, it had the measured easy direction for 16 and the anisotropy constant within a factor of two for 10, but another order can reverse its sign. r²SCAN has no unique form for spins that can tilt. On 60 random magnets with small cells, in the DFT code but with smearing, older PAW data and coarser k-meshes, the spin–orbit part in its multicollinear form, which we trust less, differed from the projected form's by a median of 21%, and had the other sign for 6. In the projected form, second variation came within 10% of self-consistent runs for 56 of the 58 of those that had both."}, "notes": ["With so heavy an element, second variation can be a third off a self-consistent result.", "The anisotropy is for 0 K, and includes the dipolar energy. We haven't tested the orbital moments against measurements.", "An element's sites are numbered as they come in the structure.", "The remaining notes are on the crystal's structure and ground state.", "r²SCAN puts the magnetic metals Cr, Fe and Co too low in energy beside many of their compounds, so one that has been made can seem unstable, most of all where that element is among its competing phases.", "r²SCAN can give a metal moments that are too large, or that the real one lacks, and can choose the wrong order."], "caution": "Some of these results are doubtful; see the notes after them.", "values": {"anisotropy_constant_MJ_per_m3": 0.088, "anisotropy_energy_meV_per_magnetic_atom": 0.02, "easy_axis": "a", "hard_axis": "b", "direction_is_clear_of_the_k_point_error": false, "spin_magnetisation_T": 0.29, "orbital_moments_μB": {"spins along a": {"Ta1": -0.012, "Ta2": -0.021, "Nb": 0.014, "Fe1": 0.056, "Fe2": 0.055, "Fe3": 0.043}, "spins along c": {"Ta1": -0.022, "Ta2": -0.014, "Nb": 0.016, "Fe1": 0.056, "Fe2": 0.055, "Fe3": 0.041}}}, "structure": {"cell": {"a": 4.388, "b": 6.207, "c": 13.167}, "sites": [["Ta", "4g", 0, 0.2585, 0], ["Ta", "8l", 0, 0.2458, 0.3301], ["Nb", "2b", 0, 0.5, 0.5], ["Fe", "2c", 0.5, 0.5, 0], ["Fe", "4i", 0, 0, 0.1687], ["Fe", "4j", 0.5, 0, 0.3313]], "relaxed_in": "r²SCAN", "starting_structure": "a calculated one from the Alexandria database"}, "ground_state": {"method": "r²SCAN", "program": "dft", "energy_above_hull_meV_per_atom": 91, "magnetic_order": "ferromagnetic", "kind_of_order_is_decided_in_this_method": false}, "notes_on_the_results": {"notes": ["Spin–orbit coupling is added to the collinear state by second variation. In r²SCAN the spin moments within atomic spheres are Ta1 −0.27, Ta2 −0.32, Fe1 1.65, Fe2 1.66, Fe3 1.60 μB. The magnetic atoms are taken to be those of Fe1, Fe2 and Fe3.", "The easiest direction comes out as a. Spins along c cost 0.0197 meV per magnetic atom more, and along b, the hardest, 0.0510. The barrier between the first two is K = 0.088 MJ/m³, to within about 0.143 from the k-points and how they are summed. K is too near its error, so which direction is easier isn't settled.", "In meV per magnetic atom, the energy along c less that along a is made of +0.083 from spin–orbit coupling in second variation with smearing, −0.064 from removing the smearing and +0.000 from the dipolar fields between the atoms (without a sample's shape). Half the change in each element's spin–orbit energy is Ta +0.034, Nb −0.017, Fe +0.051. That splits what two elements cause together equally between them, and would add up to the first part if second order were exact. The shares leave out what removing the smearing adds, so they are at best a rough guide to which element causes the anisotropy.", "Orbital moments are means over a site's atoms, projected on orthogonalised (Löwdin) atomic orbitals, in second variation, and positive where parallel to the atom's spin.", "The anisotropy field 2|K|/M would be 0.75 T and the hardness 1.13, but no field, magnetic hardness or energy product is given as a value, since K's sign isn't settled.", "The dipolar part is summed over the spin density of the run without spin–orbit coupling. It leaves out each atom's field on itself, taking an atom to be all the points that lie nearest to it.", "In its projected form, r²SCAN sees the spin density only along the direction that is being tested, so a tilt of the spins away from that direction has no exchange field.", "The finest k-mesh has 6,561 points. The directions' energies are summed on it by tetrahedra, which have no smearing but converge more slowly with the k-mesh. The density, the spin and orbital moments and the elements' shares have a Gaussian smearing of 0.1 eV. The PAW data and the cutoff, of 561 eV, are the defaults of the DFT code.", "The remaining notes are on the crystal's structure and ground state.", "The magnetic order is undecided, since the lowest states are too close to rank with confidence."]}, "run_times": {"this_property": ["r²SCAN single point (12 atoms, 243 k-points, spin-polarised): 47 s on 8 vCPUs (Intel Xeon).", "NumPy and SciPy, dipolar sum over the spin density: 6 s on 8 vCPUs (Intel Xeon).", "r²SCAN single point with force-theorem magnetic anisotropy, continued from the converged state, 2 runs (12 atoms, 243 k-points, spin-polarised): 7.6 min (1,944-point k-mesh for the non-self-consistent bands) and 17 min (6,561-point k-mesh for the non-self-consistent bands) on 8 vCPUs (Intel Xeon).", "Together these used 3.4 vCPU-hours."]}}